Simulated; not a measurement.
{"material": "amorphous HfO₂ on InGaSb₂", "family": "amorphous insulators on silicon, germanium and other cubic channels", "design": {"channel": "InGaSb2", "host": "Hf", "guest": null, "share": 0.5, "nitrogen": 0}, "what": "one periodic stack of amorphous HfO₂ and InGaSb₂(001), with two interfaces", "formula": "Ga24Hf54In24O120Sb40", "method": "A stack is periodic, with two abrupt interfaces on InGaSb₂(001), and has no native oxide, interlayer, hydrogen or fixed charge. Both of the channel's faces end in Ga and In. The insulator has just enough extra anions to take the electrons of the faces' cut bonds. The channel is an unstrained, ordered cell of eight atoms, and not a random alloy. The insulator was melted and quenched between the faces by the learned potential PET-MAD, with every mass set to 25 u, under restraints that keep the channel whole, its back bonds free of anions, the anions apart and the film unpolarised. Then r²SCAN relaxed it for up to about eight steps at one k-point, with the channel's inner planes held, and lined up the two sides by the potentials at their atoms. The insulator's edges are medians over 6 cells of the glass alone, which PET-MAD quenched and r²SCAN relaxed. They are from PBE0 with 1/ε∞ of exact exchange, in one snapshot of PET-MAD's zero-point and 300 K vibrations. The channel's edges are HSE06's at r²SCAN's lattice, with the valence edge raised as spin–orbit coupling raises r²SCAN's. The code is our DFT code, but for the channel's lattice and spin–orbit shift and the glass's ε∞, which are VASP's.", "check_against_measurements": {"summary": "This method failed its check, against internal photoemission from one group on 12 channels and photoemission from seven groups on silicon. Between channels, a change in the insulator's conduction edge over the channel's valence edge was 0.68 eV off (root mean square), where 0.5 was allowed and predicting no change gives 0.70. A change of insulator was 0.69 eV off for electrons, against 0.64, and 0.87 for holes, against 0.92. Without silica, both were about twice as far off as predicting no change. Against internal photoemission, the conduction edges of insulators other than silica lay 0.5 eV too low on silicon, on average, and 0.5 eV too high on germanium. Barriers for holes were 0.7 eV too high on average, and Al₂O₃'s and HfO₂'s on silicon 0.9 to 2.3 eV too high. Nine of the alloy channels weren't compared, SiGe among them. The channel's gap, which the barrier for electrons subtracts, is unchecked, as are the density, the permittivity and the bonds.", "properties": {}}, "caveats": ["The potential feels no long-range field, and it sets where the ions near the interface end up, and so the interface's dipole. Melting eight pairs again in r²SCAN moved their mean barriers by up to 0.7 eV, and the standard errors leave that out.", "A stack has a gap if r²SCAN gives it over 0.3 eV at its one k-point. The others are averaged in, and the mean is unsound if they are the majority.", "By our own rule, a cell is partly crystallised if its cations' strongest Bragg peak is over half a perfect crystal's. Glassy ones have 0.15 to 0.4 of it, and some lie between.", "The hybrid's gaps of these glasses can miss those of real films by about 2 eV either way. Silica's is 9.9 eV against a measured 8.9 (Afanas'ev and Stesmans, 2000)."], "caution": "Some of these results are doubtful; see the notes after them.", "this_stack": {"electron_barrier_ev": 3.186, "hole_barrier_ev": 2.924, "r2scan_gap_at_one_k_point_ev": 0.974}, "mean_of_all_stacks": {"electron_barrier_ev": 2.928, "hole_barrier_ev": 3.184, "percent_with_a_gap": 100.0}, "partly_crystallised": false, "strongest_bragg_peak_of_the_cations": 0.328, "mean_atom_of_the_channel_faces": {"bonds_to_insulator_anions": 2.0, "bonds_to_insulator_cations": 0.188, "bonds_along_the_face": 0.0, "share_with_under_four_bonds": 0.062}, "largest_force_left_ev_angstrom": 0.118, "quench_ps": 13.8, "structure_from_learned_potential": {"lattice_angstrom": [[12.697, 0.0, 0.0], [0.0, 12.697, 0.0], [0.0, 0.0, 33.012]], "sites_fractional": [["Ga", 0.0172, 0.0038, 0.4818], ["In", 0.2015, 0.2073, 0.4776], ["Ga", 0.0095, 0.5742, 0.4822], ["In", 0.2213, 0.7531, 0.4781], ["Ga", 0.5265, 0.0315, 0.4788], ["In", 0.7328, 0.2617, 0.4754], ["Ga", 0.5135, 0.5071, 0.4649], ["In", 0.6518, 0.7479, 0.4994], ["Sb", 0.1009, 0.3862, 0.4412], ["Sb", 0.3813, 0.1326, 0.4359], ["Sb", 0.11, 0.881, 0.4262], ["Sb", 0.3712, 0.6326, 0.4321], ["Sb", 0.6247, 0.3815, 0.4204], ["Sb", 0.8898, 0.1317, 0.438], ["Sb", 0.6077, 0.8754, 0.434], ["Sb", 0.8686, 0.6631, 0.4354], ["Ga", 0.0014, 0.2524, 0.3869], ["In", 0.2553, 0.0039, 0.3843], ["Ga", 0.9956, 0.7478, 0.3824], ["In", 0.2432, 0.4933, 0.387], ["Ga", 0.4979, 0.2487, 0.383], ["In", 0.7571, 0.0031, 0.3882], ["Ga", 0.4946, 0.749, 0.3847], ["In", 0.7704, 0.5177, 0.3839], ["Sb", 0.1164, 0.125, 0.3366], ["Sb", 0.3836, 0.375, 0.3366], ["Sb", 0.1164, 0.625, 0.3366], ["Sb", 0.3836, 0.875, 0.3366], ["Sb", 0.6164, 0.125, 0.3366], ["Sb", 0.8836, 0.375, 0.3366], ["Sb", 0.6164, 0.625, 0.3366], ["Sb", 0.8836, 0.875, 0.3366], ["Ga", 0.0, 0.0, 0.2885], ["In", 0.25, 0.25, 0.2885], ["Ga", 0.0, 0.5, 0.2885], ["In", 0.25, 0.75, 0.2885], ["Ga", 0.5, 0.0, 0.2885], ["In", 0.75, 0.25, 0.2885], ["Ga", 0.5, 0.5, 0.2885], ["In", 0.75, 0.75, 0.2885], ["Sb", 0.1164, 0.375, 0.2404], ["Sb", 0.3836, 0.125, 0.2404], ["Sb", 0.1164, 0.875, 0.2404], ["Sb", 0.3836, 0.625, 0.2404], ["Sb", 0.6164, 0.375, 0.2404], ["Sb", 0.8836, 0.125, 0.2404], ["Sb", 0.6164, 0.875, 0.2404], ["Sb", 0.8836, 0.625, 0.2404], ["Ga", 0.0, 0.25, 0.1923], ["In", 0.25, 0.0, 0.1923], ["Ga", 0.0, 0.75, 0.1923], ["In", 0.25, 0.5, 0.1923], ["Ga", 0.5, 0.25, 0.1923], ["In", 0.75, 0.0, 0.1923], ["Ga", 0.5, 0.75, 0.1923], ["In", 0.75, 0.5, 0.1923], ["Sb", 0.1164, 0.125, 0.1442], ["Sb", 0.3836, 0.375, 0.1442], ["Sb", 0.1164, 0.625, 0.1442], ["Sb", 0.3836, 0.875, 0.1442], ["Sb", 0.6164, 0.125, 0.1442], ["Sb", 0.8836, 0.375, 0.1442], ["Sb", 0.6164, 0.625, 0.1442], ["Sb", 0.8836, 0.875, 0.1442], ["Ga", 0.9923, 0.0053, 0.0949], ["In", 0.2539, 0.249, 0.0948], ["Ga", 0.9991, 0.4973, 0.0968], ["In", 0.2414, 0.7602, 0.0956], ["Ga", 0.4895, 0.0072, 0.0967], ["In", 0.7474, 0.255, 0.0942], ["Ga", 0.5032, 0.492, 0.0952], ["In", 0.7533, 0.7486, 0.0978], ["Sb", 0.1161, 0.3741, 0.0468], ["Sb", 0.3846, 0.1313, 0.0426], ["Sb", 0.104, 0.882, 0.0469], ["Sb", 0.3784, 0.6226, 0.0537], ["Sb", 0.6121, 0.3673, 0.0417], ["Sb", 0.8856, 0.1401, 0.0429], ["Sb", 0.6169, 0.8823, 0.0553], ["Sb", 0.8783, 0.6156, 0.0509], ["Ga", 0.0261, 0.2485, 0.9915], ["In", 0.2138, 0.0349, 0.0013], ["Ga", 0.999, 0.7333, 0.0051], ["In", 0.2365, 0.5173, 0.0028], ["Ga", 0.5106, 0.2364, 0.9859], ["In", 0.7128, 0.0379, 0.0072], ["Ga", 0.5252, 0.7272, 0.0157], ["In", 0.7378, 0.5115, 0.9984], ["O", 0.9987, 0.5458, 0.7728], ["O", 0.797, 0.572, 0.7803], ["Hf", 0.6854, 0.103, 0.5434], ["Hf", 0.1468, 0.4748, 0.8619], ["O", 0.6696, 0.177, 0.7982], ["Hf", 0.2848, 0.5346, 0.6031], ["O", 0.3188, 0.8691, 0.8712], ["Hf", 0.9181, 0.4166, 0.9079], ["O", 0.1142, 0.6445, 0.9895], ["O", 0.7953, 0.7513, 0.5311], ["O", 0.5692, 0.6889, 0.6448], ["O", 0.923, 0.8968, 0.6173], ["Hf", 0.121, 0.7218, 0.5691], ["Hf", 0.095, 0.1635, 0.9081], ["O", 0.5034, 0.9215, 0.6205], ["O", 0.9712, 0.9592, 0.8159], ["O", 0.1255, 0.8622, 0.6014], ["O", 0.0048, 0.4214, 0.8467], ["Hf", 0.8893, 0.4494, 0.8062], ["Hf", 0.2832, 0.2184, 0.8502], ["O", 0.0545, 0.5207, 0.9131], ["Hf", 0.6251, 0.0346, 0.9144], ["Hf", 0.3529, 0.9675, 0.8264], ["O", 0.1427, 0.8089, 0.8314], ["O", 0.6076, 0.6218, 0.9888], ["O", 0.3665, 0.5407, 0.8614], ["O", 0.5525, 0.4094, 0.5928], ["Hf", 0.1485, 0.6501, 0.9297], ["O", 0.0793, 0.7829, 0.9171], ["O", 0.7278, 0.899, 0.6009], ["O", 0.7051, 0.5183, 0.564], ["O", 0.2893, 0.2766, 0.7951], ["O", 0.6579, 0.0188, 0.6757], ["Hf", 0.7026, 0.1642, 0.6523], ["O", 0.4882, 0.9686, 0.9088], ["Hf", 0.0867, 0.2242, 0.7156], ["O", 0.7059, 0.6996, 0.9185], ["Hf", 0.6872, 0.8829, 0.7446], ["O", 0.6118, 0.3009, 0.6522], ["O", 0.6403, 0.1208, 0.4825], ["Hf", 0.6028, 0.8019, 0.6054], ["O", 0.3402, 0.6926, 0.8027], ["O", 0.3515, 0.5798, 0.6582], ["Hf", 0.797, 0.8234, 0.9288], ["O", 0.5279, 0.8958, 0.7274], ["O", 0.3357, 0.938, 0.6742], ["O", 0.435, 0.2105, 0.5734], ["O", 0.8445, 0.0876, 0.6453], ["O", 0.4728, 0.617, 0.7552], ["O", 0.8189, 0.4671, 0.9479], ["O", 0.7972, 0.0066, 0.7456], ["O", 0.6847, 0.8891, 0.8816], ["Hf", 0.3834, 0.8656, 0.9296], ["O", 0.7288, 0.8183, 0.6876], ["Hf", 0.9423, 0.9225, 0.7519], ["O", 0.0133, 0.2971, 0.9379], ["O", 0.4132, 0.1139, 0.8306], ["O", 0.0003, 0.9257, 0.5292], ["O", 0.1813, 0.6598, 0.7423], ["O", 0.1835, 0.5166, 0.689], ["O", 0.1577, 0.8316, 0.6879], ["O", 0.806, 0.4821, 0.8582], ["Hf", 0.7418, 0.6476, 0.6684], ["O", 0.0641, 0.3555, 0.7464], ["O", 0.4788, 0.44, 0.5117], ["O", 0.2789, 0.5076, 0.9419], ["O", 0.0158, 0.2491, 0.6633], ["O", 0.3733, 0.7337, 0.7066], ["Hf", 0.643, 0.4887, 0.8604], ["O", 0.5323, 0.4941, 0.8137], ["Hf", 0.049, 0.8779, 0.8727], ["O", 0.4912, 0.4654, 0.6911], ["O", 0.0488, 0.0208, 0.8943], ["O", 0.2907, 0.9425, 0.9619], ["O", 0.644, 0.336, 0.8488], ["Hf", 0.9545, 0.1884, 0.6165], ["Hf", 0.7985, 0.9346, 0.6552], ["O", 0.3929, 0.5826, 0.5682], ["O", 0.1424, 0.5122, 0.576], ["O", 0.133, 0.0774, 0.5065], ["Hf", 0.5304, 0.2312, 0.8252], ["O", 0.3803, 0.0764, 0.7263], ["O", 0.0126, 0.7756, 0.7607], ["O", 0.4231, 0.3087, 0.862], ["O", 0.604, 0.1274, 0.9675], ["Hf", 0.579, 0.3337, 0.717], ["Hf", 0.7129, 0.4038, 0.6105], ["O", 0.0037, 0.2872, 0.5732], ["O", 0.4416, 0.3227, 0.9506], ["O", 0.2011, 0.6716, 0.6197], ["O", 0.7143, 0.498, 0.6553], ["Hf", 0.1537, 0.9806, 0.56], ["O", 0.4875, 0.7753, 0.9637], ["Hf", 0.3241, 0.6995, 0.8651], ["Hf", 0.3277, 0.4233, 0.6871], ["Hf", 0.1433, 0.4902, 0.7497], ["Hf", 0.869, 0.8759, 0.5606], ["O", 0.3078, 0.8889, 0.7689], ["O", 0.2438, 0.151, 0.904], ["O", 0.3203, 0.4602, 0.7467], ["O", 0.8867, 0.4933, 0.6032], ["O", 0.8522, 0.2867, 0.8876], ["O", 0.6527, 0.6418, 0.8367], ["O", 0.1897, 0.1329, 0.7522], ["Hf", 0.3404, 0.2241, 0.7425], ["O", 0.6036, 0.5941, 0.4946], ["O", 0.3332, 0.3892, 0.6243], ["O", 0.723, 0.9441, 0.9554], ["Hf", 0.754, 0.2069, 0.856], ["O", 0.4937, 0.2671, 0.7647], ["Hf", 0.5395, 0.5351, 0.5513], ["O", 0.777, 0.0687, 0.889], ["O", 0.1035, 0.201, 0.845], ["O", 0.8024, 0.0041, 0.5376], ["O", 0.5707, 0.7272, 0.5554], ["Hf", 0.3838, 0.4164, 0.9082], ["Hf", 0.4897, 0.6208, 0.69], ["O", 0.8497, 0.1153, 0.8202], ["O", 0.2391, 0.3598, 0.8823], ["O", 0.8899, 0.8546, 0.8788], ["O", 0.4891, 0.7356, 0.882], ["Hf", 0.2306, 0.6846, 0.6836], ["O", 0.5339, 0.0161, 0.5355], ["O", 0.4594, 0.1249, 0.6437], ["Hf", 0.476, 0.9956, 0.6794], ["Hf", 0.062, 0.9338, 0.6505], ["O", 0.1819, 0.6293, 0.8688], ["Hf", 0.005, 0.4394, 0.5719], ["O", 0.7606, 0.6987, 0.6112], ["Hf", 0.8136, 0.9695, 0.8439], ["Hf", 0.4459, 0.0576, 0.5857], ["O", 0.698, 0.9161, 0.8078], ["O", 0.107, 0.1361, 0.9721], ["O", 0.109, 0.9472, 0.7578], ["O", 0.8408, 0.3134, 0.7877], ["O", 0.0574, 0.0607, 0.602], ["O", 0.8998, 0.7788, 0.9686], ["Hf", 0.4438, 0.7845, 0.7614], ["O", 0.2976, 0.7196, 0.9256], ["O", 0.9671, 0.7151, 0.5722], ["O", 0.9403, 0.9194, 0.6916], ["Hf", 0.1645, 0.7967, 0.7741], ["O", 0.426, 0.2881, 0.6914], ["O", 0.6463, 0.4391, 0.7496], ["O", 0.64, 0.6351, 0.7149], ["Hf", 0.3779, 0.5312, 0.7977], ["O", 0.4772, 0.868, 0.8148], ["O", 0.1295, 0.0542, 0.6814], ["O", 0.6069, 0.7577, 0.7764], ["O", 0.8822, 0.6406, 0.6942], ["O", 0.2326, 0.2927, 0.7033], ["Hf", 0.4647, 0.2899, 0.6224], ["O", 0.7425, 0.2468, 0.5367], ["O", 0.7073, 0.2217, 0.7142], ["O", 0.2089, 0.4978, 0.8061], ["Hf", 0.2395, 0.9901, 0.7172], ["Hf", 0.6326, 0.5828, 0.7737], ["O", 0.977, 0.1334, 0.7526], ["O", 0.5442, 0.5099, 0.9084], ["Hf", 0.7998, 0.1722, 0.7629], ["O", 0.2038, 0.8297, 0.5341], ["O", 0.2159, 0.04, 0.8257], ["O", 0.6021, 0.1512, 0.8741], ["O", 0.1156, 0.6498, 0.5084], ["Hf", 0.6065, 0.7972, 0.84], ["O", 0.8051, 0.2724, 0.6209], ["Hf", 0.9028, 0.6637, 0.7508], ["O", 0.9366, 0.5171, 0.5263], ["O", 0.8252, 0.8053, 0.7599], ["Hf", 0.8314, 0.6179, 0.5671], ["Hf", 0.5637, 0.6598, 0.9305], ["O", 0.2981, 0.0237, 0.5721], ["Hf", 0.0814, 0.0909, 0.8009], ["O", 0.6324, 0.1232, 0.5994]]}, "structure_after_r2scan": {"lattice_angstrom": [[12.697, 0.0, 0.0], [0.0, 12.697, 0.0], [0.0, 0.0, 33.012]], "sites_fractional": [["Ga", 0.018, 0.0034, 0.4823], ["In", 0.2028, 0.2058, 0.4787], ["Ga", 0.017, 0.5648, 0.482], ["In", 0.2213, 0.7495, 0.4774], ["Ga", 0.5299, 0.0316, 0.4789], ["In", 0.7317, 0.2629, 0.4769], ["Ga", 0.5126, 0.5061, 0.4649], ["In", 0.6544, 0.7422, 0.4997], ["Sb", 0.1031, 0.3824, 0.4401], ["Sb", 0.3831, 0.1343, 0.4366], ["Sb", 0.1095, 0.8805, 0.4264], ["Sb", 0.3734, 0.6343, 0.4324], ["Sb", 0.6255, 0.3812, 0.4208], ["Sb", 0.8902, 0.1341, 0.4394], ["Sb", 0.6084, 0.8736, 0.4349], ["Sb", 0.8751, 0.6598, 0.4363], ["Ga", 0.0002, 0.2507, 0.3863], ["In", 0.2563, 0.0046, 0.3849], ["Ga", 0.9963, 0.7477, 0.382], ["In", 0.2455, 0.4945, 0.3871], ["Ga", 0.4985, 0.2495, 0.3829], ["In", 0.7575, 0.0028, 0.3895], ["Ga", 0.4957, 0.75, 0.3842], ["In", 0.7711, 0.5186, 0.3841], ["Sb", 0.1164, 0.125, 0.3366], ["Sb", 0.3836, 0.375, 0.3366], ["Sb", 0.1164, 0.625, 0.3366], ["Sb", 0.3836, 0.875, 0.3366], ["Sb", 0.6164, 0.125, 0.3366], ["Sb", 0.8836, 0.375, 0.3366], ["Sb", 0.6164, 0.625, 0.3366], ["Sb", 0.8836, 0.875, 0.3366], ["Ga", 0.0, 0.0, 0.2885], ["In", 0.25, 0.25, 0.2885], ["Ga", 0.0, 0.5, 0.2885], ["In", 0.25, 0.75, 0.2885], ["Ga", 0.5, 0.0, 0.2885], ["In", 0.75, 0.25, 0.2885], ["Ga", 0.5, 0.5, 0.2885], ["In", 0.75, 0.75, 0.2885], ["Sb", 0.1164, 0.375, 0.2404], ["Sb", 0.3836, 0.125, 0.2404], ["Sb", 0.1164, 0.875, 0.2404], ["Sb", 0.3836, 0.625, 0.2404], ["Sb", 0.6164, 0.375, 0.2404], ["Sb", 0.8836, 0.125, 0.2404], ["Sb", 0.6164, 0.875, 0.2404], ["Sb", 0.8836, 0.625, 0.2404], ["Ga", 0.0, 0.25, 0.1923], ["In", 0.25, 0.0, 0.1923], ["Ga", 0.0, 0.75, 0.1923], ["In", 0.25, 0.5, 0.1923], ["Ga", 0.5, 0.25, 0.1923], ["In", 0.75, 0.0, 0.1923], ["Ga", 0.5, 0.75, 0.1923], ["In", 0.75, 0.5, 0.1923], ["Sb", 0.1164, 0.125, 0.1442], ["Sb", 0.3836, 0.375, 0.1442], ["Sb", 0.1164, 0.625, 0.1442], ["Sb", 0.3836, 0.875, 0.1442], ["Sb", 0.6164, 0.125, 0.1442], ["Sb", 0.8836, 0.375, 0.1442], ["Sb", 0.6164, 0.625, 0.1442], ["Sb", 0.8836, 0.875, 0.1442], ["Ga", 0.9943, 0.0032, 0.0947], ["In", 0.2551, 0.2482, 0.0942], ["Ga", 0.0002, 0.4956, 0.0968], ["In", 0.2429, 0.7586, 0.0957], ["Ga", 0.4913, 0.0051, 0.0964], ["In", 0.7492, 0.2538, 0.0937], ["Ga", 0.5041, 0.4905, 0.0954], ["In", 0.7541, 0.7482, 0.0977], ["Sb", 0.1159, 0.3721, 0.0459], ["Sb", 0.3869, 0.1288, 0.0423], ["Sb", 0.1056, 0.8788, 0.0466], ["Sb", 0.3793, 0.6195, 0.0536], ["Sb", 0.6124, 0.3659, 0.0415], ["Sb", 0.8888, 0.1375, 0.0426], ["Sb", 0.6168, 0.8794, 0.0539], ["Sb", 0.8797, 0.614, 0.0509], ["Ga", 0.0307, 0.2419, 0.9907], ["In", 0.2191, 0.0285, 0.0015], ["Ga", 0.003, 0.7286, 0.0048], ["In", 0.2393, 0.5137, 0.0024], ["Ga", 0.5144, 0.2323, 0.9856], ["In", 0.7172, 0.0341, 0.0073], ["Ga", 0.527, 0.7213, 0.0152], ["In", 0.7406, 0.5083, 0.9984], ["O", 0.0038, 0.5344, 0.7724], ["O", 0.8022, 0.5654, 0.7811], ["Hf", 0.6889, 0.1012, 0.5442], ["Hf", 0.151, 0.4662, 0.8615], ["O", 0.6764, 0.1694, 0.7976], ["Hf", 0.2901, 0.5262, 0.6033], ["O", 0.3274, 0.868, 0.8707], ["Hf", 0.9221, 0.4112, 0.908], ["O", 0.118, 0.6396, 0.9892], ["O", 0.7985, 0.7471, 0.5314], ["O", 0.5746, 0.681, 0.6451], ["O", 0.929, 0.8895, 0.617], ["Hf", 0.126, 0.7139, 0.5693], ["Hf", 0.1019, 0.156, 0.9079], ["O", 0.5103, 0.9144, 0.6206], ["O", 0.9794, 0.9511, 0.8163], ["O", 0.1306, 0.854, 0.601], ["O", 0.0086, 0.4142, 0.8468], ["Hf", 0.8937, 0.4418, 0.8066], ["Hf", 0.2916, 0.211, 0.8502], ["O", 0.0597, 0.5115, 0.9134], ["Hf", 0.6323, 0.0306, 0.9146], ["Hf", 0.3601, 0.9625, 0.8249], ["O", 0.1573, 0.8005, 0.8324], ["O", 0.6087, 0.6157, 0.9888], ["O", 0.3704, 0.5388, 0.8607], ["O", 0.5588, 0.401, 0.5921], ["Hf", 0.1513, 0.6434, 0.9291], ["O", 0.0794, 0.7739, 0.9162], ["O", 0.7339, 0.8919, 0.6011], ["O", 0.71, 0.5127, 0.5632], ["O", 0.2943, 0.2678, 0.795], ["O", 0.6663, 0.0126, 0.6758], ["Hf", 0.7125, 0.158, 0.6527], ["O", 0.4964, 0.9633, 0.9112], ["Hf", 0.0952, 0.2153, 0.714], ["O", 0.7086, 0.6948, 0.9196], ["Hf", 0.6945, 0.8749, 0.7443], ["O", 0.6188, 0.2932, 0.6519], ["O", 0.6449, 0.1191, 0.4827], ["Hf", 0.6095, 0.7939, 0.6058], ["O", 0.3404, 0.6877, 0.8011], ["O", 0.3576, 0.5718, 0.6582], ["Hf", 0.8014, 0.8186, 0.9286], ["O", 0.5347, 0.888, 0.7269], ["O", 0.3421, 0.9304, 0.6739], ["O", 0.4404, 0.2023, 0.5731], ["O", 0.8538, 0.0802, 0.6458], ["O", 0.4781, 0.6103, 0.7557], ["O", 0.8248, 0.4617, 0.9487], ["O", 0.8055, 0.9979, 0.7459], ["O", 0.69, 0.8841, 0.8815], ["Hf", 0.3886, 0.8602, 0.9291], ["O", 0.7345, 0.8105, 0.6871], ["Hf", 0.9498, 0.9106, 0.752], ["O", 0.0189, 0.2902, 0.9375], ["O", 0.4221, 0.1077, 0.8305], ["O", 0.0031, 0.9215, 0.5288], ["O", 0.1848, 0.6506, 0.7413], ["O", 0.1901, 0.506, 0.6881], ["O", 0.1643, 0.824, 0.6876], ["O", 0.8116, 0.4764, 0.859], ["Hf", 0.747, 0.6381, 0.6686], ["O", 0.0718, 0.346, 0.7448], ["O", 0.4805, 0.4349, 0.5111], ["O", 0.2852, 0.5032, 0.942], ["O", 0.025, 0.2412, 0.6614], ["O", 0.3788, 0.726, 0.7066], ["Hf", 0.6477, 0.4816, 0.8605], ["O", 0.5371, 0.4862, 0.8136], ["Hf", 0.0552, 0.8713, 0.8719], ["O", 0.4976, 0.4578, 0.6916], ["O", 0.0599, 0.0108, 0.8956], ["O", 0.2971, 0.935, 0.9627], ["O", 0.6515, 0.3294, 0.8485], ["Hf", 0.9613, 0.1804, 0.6153], ["Hf", 0.8057, 0.927, 0.6553], ["O", 0.399, 0.5748, 0.5692], ["O", 0.1469, 0.5053, 0.576], ["O", 0.1366, 0.0734, 0.5066], ["Hf", 0.5382, 0.2256, 0.8248], ["O", 0.388, 0.0683, 0.7264], ["O", 0.0193, 0.7648, 0.7639], ["O", 0.4302, 0.3033, 0.8616], ["O", 0.6105, 0.1245, 0.9678], ["Hf", 0.5865, 0.3264, 0.7165], ["Hf", 0.7194, 0.3955, 0.6087], ["O", 0.0077, 0.28, 0.5716], ["O", 0.4455, 0.3181, 0.9502], ["O", 0.2075, 0.6639, 0.6198], ["O", 0.7198, 0.4898, 0.6537], ["Hf", 0.1584, 0.9724, 0.5591], ["O", 0.488, 0.7666, 0.9635], ["Hf", 0.3223, 0.6975, 0.8636], ["Hf", 0.3343, 0.4143, 0.6866], ["Hf", 0.1491, 0.4815, 0.7489], ["Hf", 0.8725, 0.8723, 0.5609], ["O", 0.3144, 0.8824, 0.7682], ["O", 0.2506, 0.1453, 0.9042], ["O", 0.3262, 0.4522, 0.7464], ["O", 0.8916, 0.4863, 0.6024], ["O", 0.8564, 0.2803, 0.8885], ["O", 0.6567, 0.6345, 0.8371], ["O", 0.1966, 0.1249, 0.7517], ["Hf", 0.3482, 0.216, 0.7424], ["O", 0.6067, 0.5888, 0.4946], ["O", 0.3412, 0.3813, 0.6241], ["O", 0.7312, 0.9408, 0.9556], ["Hf", 0.7623, 0.2008, 0.8551], ["O", 0.5003, 0.2607, 0.7644], ["Hf", 0.5441, 0.5265, 0.5512], ["O", 0.7848, 0.0624, 0.8885], ["O", 0.1079, 0.1924, 0.8451], ["O", 0.8094, 0.0063, 0.5402], ["O", 0.5748, 0.7223, 0.5558], ["Hf", 0.3892, 0.4122, 0.9075], ["Hf", 0.4949, 0.6127, 0.6899], ["O", 0.8566, 0.1064, 0.8196], ["O", 0.2456, 0.3536, 0.8818], ["O", 0.8961, 0.8492, 0.8792], ["O", 0.4921, 0.7314, 0.8819], ["Hf", 0.2368, 0.6769, 0.6831], ["O", 0.5404, 0.0124, 0.5355], ["O", 0.4626, 0.1166, 0.6434], ["Hf", 0.4825, 0.987, 0.6787], ["Hf", 0.0683, 0.9264, 0.6502], ["O", 0.1841, 0.6201, 0.8685], ["Hf", 0.0095, 0.4322, 0.5713], ["O", 0.765, 0.6913, 0.6114], ["Hf", 0.8199, 0.9623, 0.8438], ["Hf", 0.4499, 0.0496, 0.5855], ["O", 0.7055, 0.9062, 0.8077], ["O", 0.1128, 0.1303, 0.9724], ["O", 0.116, 0.9372, 0.7582], ["O", 0.8453, 0.3037, 0.7903], ["O", 0.0643, 0.0526, 0.6021], ["O", 0.9025, 0.7729, 0.9686], ["Hf", 0.4506, 0.7781, 0.7608], ["O", 0.2975, 0.7169, 0.924], ["O", 0.9724, 0.7079, 0.5721], ["O", 0.9479, 0.9097, 0.6917], ["Hf", 0.1734, 0.7862, 0.7745], ["O", 0.4337, 0.28, 0.6912], ["O", 0.6535, 0.4311, 0.7495], ["O", 0.6452, 0.6261, 0.7149], ["Hf", 0.382, 0.5249, 0.7974], ["O", 0.4838, 0.8615, 0.8144], ["O", 0.1357, 0.046, 0.6814], ["O", 0.613, 0.7502, 0.7762], ["O", 0.8866, 0.6311, 0.6948], ["O", 0.2409, 0.2825, 0.7025], ["Hf", 0.4715, 0.2807, 0.6221], ["O", 0.7386, 0.2497, 0.5386], ["O", 0.7159, 0.2151, 0.7142], ["O", 0.2136, 0.4898, 0.8057], ["Hf", 0.2463, 0.982, 0.7171], ["Hf", 0.638, 0.5747, 0.7735], ["O", 0.9841, 0.1289, 0.7522], ["O", 0.5485, 0.5029, 0.9081], ["Hf", 0.8078, 0.1636, 0.7627], ["O", 0.2063, 0.8232, 0.5336], ["O", 0.2242, 0.0363, 0.825], ["O", 0.61, 0.1452, 0.8737], ["O", 0.1209, 0.6428, 0.5079], ["Hf", 0.6119, 0.7906, 0.8399], ["O", 0.8131, 0.265, 0.6208], ["Hf", 0.9094, 0.6539, 0.7513], ["O", 0.9411, 0.5105, 0.5257], ["O", 0.8313, 0.7952, 0.7588], ["Hf", 0.8363, 0.6126, 0.5668], ["Hf", 0.5661, 0.6539, 0.93], ["O", 0.3032, 0.0151, 0.5712], ["Hf", 0.0884, 0.0848, 0.8], ["O", 0.6385, 0.1182, 0.6001]]}, "definitions": "The barrier for holes is the channel's valence edge less the insulator's, and that for electrons is the insulator's conduction edge less the channel's. By our own rule, the glass's valence edge passes over one filled level for every 20 anions, which in oxides usually puts it 0.2 to 0.7 eV under the highest, and with nitrogen can put it further. Its conduction edge passes over up to as many empty levels that are spread over fewer than ten atoms.", "notes_on_the_results": {"caveats": ["The channel has next to no gap in this calculation, and any that the real one has would lower the barrier for electrons."]}, "run_times": ["r²SCAN and HSE06 on the channel's crystal in our DFT code (8 atoms): 296 s on 16 vCPUs (Intel Xeon).", "melt, quench and vibrations of the glass with PET-MAD, 6 runs (99 atoms): 858 to 1,550 s each on 4 vCPUs (AMD EPYC, Intel Xeon).", "r²SCAN relaxation of the glass in our DFT code, 6 runs (99 atoms): 121 to 575 s each on 16 vCPUs (AMD EPYC, Intel Xeon).", "levels of the glass in our DFT code, once with HSE06 and twice with dielectric-dependent PBE0, 6 runs (99 atoms): 457 to 883 s each on 16 vCPUs (AMD EPYC, Intel Xeon).", "melt and quench of the insulator on the channel with PET-MAD, 10 runs (262 atoms): 839 to 2,691 s each on 16 vCPUs (AMD EPYC, Intel Xeon).", "r²SCAN relaxation of the stack in our DFT code, 10 runs (262 atoms): 435 to 2,194 s each on 16 vCPUs (AMD EPYC, Intel Xeon)."]}